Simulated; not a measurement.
{"formula": "Y6ZnSe4", "space_group": "Cmcm", "property": "orbital make-up of the electronic states", "method": {"name": "r²SCAN+rVV10, with Löwdin's projections of the states", "program": "our DFT code", "known_error": "In our tests on 61 crystals, our DFT code and VASP agreed within 0.05 eV on a centre and 1 point on a share nine times in ten, but another choice of orbitals often changes a share by 10 to 60% of itself, and typically moves a centre by 0.1 eV, or by 0.3 for an early metal's d and 0.7 for a metal's p."}, "notes": ["Our DFT code projects the states on free atoms' orbitals, made orthogonal by Löwdin's method, and our own script averages over energy, so counts and shares are approximate.", "A shell's centre is the mean energy of the middle 80% of its filled states, over all its element's atoms, and its marks are the means around their 10% and 90% points. Its count includes its share of the bonds, so a formally empty shell has one too.", "In our tests against measurement (in arXiv:1505.05245 and arXiv:2007.11150), r²SCAN put the d states of Zn and Cd 1.6 to 3.2 eV too high.", "Energies are from the Fermi level, and states are counted down to −17 eV. A shell may have gaps between its marks, so its centre is a mean and needn't be a level. Weight in a distant band can pull a mark far out, and the centre too.", "Densities of states are of both spins, and are converged to about 5%, except beside narrow peaks and in dips. Those at the Fermi level are averaged over about 0.1 eV, so beside a steep edge they take in its tail.", "The rest of the states lies in shells that aren't named, such as most elements' outer s, or in no orbital, as between the atoms. Most metals' empty p shells aren't projected on, so their neighbours' counts and shares take in part of that weight.", "The d shell of Y is wide enough to take in part of the neighbours' states, so its weight in the filled states and at the Fermi level can be too high.", "These states are calculated without spin–orbit coupling, which would split Se 4p."], "structure": {"cell": {"a": 4.012, "b": 13.251, "c": 20.619}, "sites": [["Y", "4a", 0, 0, 0], ["Y", "4c", 0, 0.1699, 0.25], ["Y", "8f", 0, 0.2729, 0.5915], ["Y", "8f", 0, 0.446, 0.167], ["Zn", "4c", 0, 0.8344, 0.25], ["Se", "8f", 0, 0.0851, 0.1244], ["Se", "8f", 0, 0.3592, 0.0389]], "relaxed_in": "r²SCAN+rVV10", "starting_structure": "a calculated one from the Alexandria database"}, "values": {"filled_shells": {"Y 4d": {"electrons_per_atom": 2.2, "centre_eV": -2.73, "lower_mark_eV": null, "upper_mark_eV": -0.3}, "Zn 3d": {"electrons_per_atom": 9.9, "centre_eV": -7.03, "lower_mark_eV": -7.1, "upper_mark_eV": -7.0}, "Se 4p": {"electrons_per_atom": 4.6, "centre_eV": -5.09, "lower_mark_eV": -6.2, "upper_mark_eV": -4.1}}, "states_at_the_fermi_level_per_eV_per_atom": 0.66, "mean_states_per_eV_per_atom_in_ranges_from_the_fermi_level": {"−1.5 to 0 eV": 0.55, "−0.3 to 0 eV": 0.52, "0 to 0.3 eV": 0.62, "0 to 1.5 eV": 0.62}, "shares_at_the_fermi_level_percent": {"Y 4d": 84, "Se 4p": 4, "the rest": 11}, "states_at_the_fermi_level_per_eV_per_atom_of_its_element": {"Y 4d": 1.02, "Zn 3d": 0.025, "Se 4p": 0.08}}, "ground_state": {"method": "r²SCAN+rVV10", "program": "our DFT code", "energy_above_hull_meV_per_atom": 24, "magnetic_order": "none"}, "notes_on_the_results": {"notes": ["Part of Y 4d lies far down, among the s bands, which pull its lower mark down to −8.6 eV, so that isn't given as a value.", "Within 1.5 eV of the Fermi level the density of states, per eV and atom and averaged over about 0.1 eV, is highest (0.88) at −1.30 eV. It stays above half of that from −1.58 to −0.98 eV, which reaches beyond those 1.5 eV. Within 1.5 eV of the Fermi level it is lowest (0.37) at −0.85 eV."]}, "run_times": {"this_property": ["Our DFT code, r²SCAN+rVV10 single point with density of states (22 atoms, 243 k-points, 1,156-point k-mesh for the density of states): 3.2 min on 16 vCPUs (AMD EPYC)."]}}